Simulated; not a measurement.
{"formula": "Bi2Sn3Te2S4", "space_group": "R-3m", "property": "effective masses", "method": {"name": "r²SCAN+rVV10 without spin–orbit coupling or phonons, as the bare bands' conductivity masses, averaged over each edge's carriers at 300 K", "program": "The DFT code and BoltzTraP2 26.3.1", "known_error": "Our tests don't cover masses that fail their checks, or that are from a gap under 0.1 eV."}, "notes": ["The remaining notes are on the crystal's structure and ground state.", "Without spin–orbit coupling, the gap in r²SCAN+rVV10 of a compound of Pb, Bi or Po can be far wider than the real one, as it is in PbTe and Bi₂Te₃."], "caution": "Some of these results are doubtful; see the notes after them.", "values": {"electron_mass_mₑ": null, "hole_mass_mₑ": null}, "structure": {"cell": {"a": 4.175, "c": 60.435}, "sites": [["Bi", "6c", 0, 0, 0.4437], ["Sn", "3a", 0, 0, 0], ["Sn", "6c", 0, 0, 0.2792], ["Te", "6c", 0, 0, 0.193], ["S", "6c", 0, 0, 0.0806], ["S", "6c", 0, 0, 0.3603]], "relaxed_in": "r²SCAN+rVV10", "starting_structure": "a calculated one, made by putting other elements into a structure from the Materials Project or the Crystallography Open Database and relaxing it with the learned potential PET-OMat"}, "ground_state": {"method": "r²SCAN+rVV10", "program": "dft", "energy_above_hull_meV_per_atom": 55, "magnetic_order": "none"}, "notes_on_the_results": {"notes": ["Carrier masses, by BoltzTraP2 on the DFT code's bands in r²SCAN+rVV10 without spin–orbit coupling, whose gap is 0.09 eV. They are averaged over the carriers in all of a band edge's valleys at 300 K, with one relaxation time. Below, k is in the reciprocal axes of the conventional cell. The figures in these notes are only a guide, and aren't given as values.", "Electrons, whose edge lies at the zone-boundary point k = (0, 0, 1.5): 0.16 mₑ in the ab plane and 0.12 along c, with a harmonic mean of 0.14. Their density-of-states mass, with all bands and valleys, is 0.12 mₑ. At the edge's own wavevector, the next band lies 1.04 eV higher. Among the states within 0.1 eV of the edge, that vertical distance falls to about 0.83 eV.", "Holes, whose edge lies at the zone-boundary point k = (0, 0, 1.5): 0.24 mₑ in the ab plane and 0.15 along c, with a harmonic mean of 0.20. Their density-of-states mass, with all bands and valleys, is 0.22 mₑ. At the edge's own wavevector, the next band lies 0.95 eV lower. Among the states within 0.1 eV of the edge, that vertical distance falls to about 0.70 eV.", "With a gap under 0.1 eV the masses are unsure, since a slight error in the levels could close it, or change a light mass greatly."]}, "run_times": {"this_property": ["r²SCAN+rVV10 single point with band energies (11 atoms, 100 k-points, bands at 28 k-points): 14 s on 4 vCPUs (AMD EPYC).", "r²SCAN+rVV10 single point with band energies, 5 runs (11 atoms, 100 k-points): from 10 s (bands at 106 k-points) to 24 s (bands at 320 k-points) on 16 vCPUs (AMD EPYC), summing to 83 s.", "BoltzTraP2, band interpolation and Boltzmann transport (11 atoms, 2 bands, 481 irreducible k-points): 20 s on 4 vCPUs (AMD EPYC).", "Together these used 24 vCPU-minutes."]}}